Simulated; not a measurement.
{"formula": "Co4Sb3As", "space_group": "Pmm2", "property": "plasma frequency and Fermi velocity", "method": {"name": "r²SCAN", "program": "The DFT code and BoltzTraP2 26.3.1", "known_error": "In our tests on 28 metals, its plasma frequencies missed the measured ones by 13% in the median and were mostly too high, most of all in the magnets Fe and FeSn, at 1.7 and 2.6 times the measured."}, "notes": ["BoltzTraP2 interpolated the bands from 2464 irreducible k-points. The sums over the Fermi surface are at 300 K, without spin–orbit coupling. The plasma frequency is Drude's, unscreened. All electrons are taken to have one mean free path λ, which isn't calculated. Correlations that make electrons heavier are left out.", "These are the figures of the magnetic order that is given, and can change much with that order.", "The remaining notes are on the crystal's structure and ground state.", "r²SCAN puts the magnetic metals Cr, Fe and Co too low in energy beside many of their compounds, so one that has been made can seem unstable, most of all where that element is among its competing phases.", "r²SCAN can give a metal moments that are too large, or that the real one lacks, and can choose the wrong order."], "values": {"plasma_frequency_eV": 2.92, "rms_fermi_velocity_1e5_m_per_s": 3.29, "resistivity_times_mean_free_path_1e-16_ohm_m2": 20.5, "lowest_plasma_frequency_eV": 2.78, "highest_plasma_frequency_eV": 3.01, "resistivity_times_mean_free_path_along_best_axis_1e-16_ohm_m2": 18.4, "resistivity_times_mean_free_path_along_worst_axis_1e-16_ohm_m2": 22.9}, "structure": {"cell": {"a": 3.805, "b": 5.131, "c": 6.545}, "sites": [["Co", "2g", 0, 0.2599, 0], ["Co", "2h", 0.5, 0.2546, 0.477], ["Sb", "1a", 0, 0, 0.3252], ["Sb", "1b", 0, 0.5, 0.6538], ["Sb", "1c", 0.5, 0, 0.8219], ["As", "1d", 0.5, 0.5, 0.1589]], "relaxed_in": "r²SCAN", "starting_structure": "a calculated one from the Open Quantum Materials Database"}, "ground_state": {"method": "r²SCAN", "program": "dft", "energy_above_hull_meV_per_atom": 93, "magnetic_order": "antiferromagnetic"}, "notes_on_the_results": {"notes": ["The plasma frequency is 3.01 eV along b, 2.96 along a and 2.78 along c, with a root mean square of 2.92. On their own k-mesh, these sums have 0.48 states per eV and atom at the Fermi level.", "The resistivity times λ is 18.4 × 10⁻¹⁶ Ω m² along a, 20.6 along b and 22.9 along c, with a harmonic mean of 20.5."]}, "run_times": {"this_property": ["r²SCAN single point with band energies, 16 runs (16 atoms, 360 k-points, spin-polarised): from 49 s (bands at 60 k-points) to 4.2 min (bands at 385 k-points) on 16 vCPUs, summing to 38 min.", "BoltzTraP2, band interpolation and Boltzmann transport, 5 runs (16 atoms): from 4 s (16 bands, 60 irreducible k-points) to 36 s (18 bands, 2,464 irreducible k-points) on 4 vCPUs, summing to 66 s.", "Together these used 10 vCPU-hours."]}}